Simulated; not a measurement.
{"formula": "Sn2O3", "space_group": "C2/m", "property": "dielectric response", "method": {"name": "r²SCAN perturbation theory for the field, and r²SCAN+rVV10 finite displacements for the vibrations, at 0 K", "program": "dft", "known_error": "In our tests against measurements, in r²SCAN, electronic permittivities of main-group and closed-shell compounds were typically 4% too high (65 crystals), and static ones under 20 were 4% off (85, mostly measured at room temperature)."}, "notes": ["The indices and the reflectance, at normal incidence, hold well below the gap and above the vibrations, and the polarisability is by Clausius and Mossotti's relation. A single permittivity is a mean over directions, and the single index and the reflectance follow from the mean electronic permittivity. The principal indices are listed lowest first, and the birefringence is their spread.", "Tensors have x along a and y in the plane of a and b, and a Born tensor is that of the atom at its site's listed position, with a row for each direction of the field. An element's sites are numbered in the structure's order.", "The listed frequencies are harmonic, at Γ and transverse, with each degenerate set given once. Stability away from Γ wasn't calculated.", "The values leave out spin–orbit coupling.", "The remaining notes are on the crystal's structure and ground state.", "The gap in r²SCAN+rVV10 is typically 20 to 30% too narrow, by our tests."], "caution": "The crystal's structure or ground state is in some doubt; see the notes after the results.", "values": {"static_permittivity": 10.5, "electronic_permittivity": 5.31, "ionic_permittivity": 5.18, "refractive_index": 2.3, "principal_refractive_indices": [1.985, 2.317, 2.574], "birefringence": 0.59, "reflectance_below_the_gap": 0.156, "electronic_polarisability_Å3_per_formula_unit": 11.0, "static_permittivity_tensor": [[9.78, 0, 1.57], [0, 12.1, 0], [1.57, 0, 9.6]], "electronic_permittivity_tensor": [[4.99, 0, 0.63], [0, 6.63, 0], [0.63, 0, 4.32]], "born_charges_e": [{"site": "Sn1", "mean": 2.65, "tensor": [[2.86, 0, -0.39], [0, 2.93, 0], [-0.13, 0, 2.17]]}, {"site": "Sn2", "mean": 4.22, "tensor": [[4.07, 0, 0.55], [0, 4.44, 0], [1.08, 0, 4.16]]}, {"site": "O1", "mean": -2.16, "tensor": [[-1.87, 0, 0.99], [0, -2.04, 0], [0.64, 0, -2.56]]}, {"site": "O2", "mean": -2.15, "tensor": [[-1.75, 0, -0.37], [0, -2.24, 0], [-0.28, 0, -2.47]]}, {"site": "O3", "mean": -2.57, "tensor": [[-3.3, 0, -0.78], [0, -3.1, 0], [-1.31, 0, -1.3]]}], "infrared_active_frequencies_cm-1": [98, 167, 187, 212, 240, 388, 406, 447, 463, 472, 600, 662], "permittivity_that_each_adds": [0.01, 0.22, 0.05, 0.53, 0.65, 0.53, 1.22, 0.54, 0.08, 0.84, 0.45, 0.06], "other_optical_frequencies_cm-1": [66, 82, 115, 134, 139, 220, 252, 331, 417, 427, 450, 503, 504, 580, 686], "highest_polar_longitudinal_frequency_cm-1": 705}, "structure": {"cell": {"a": 14.534, "b": 3.213, "c": 7.874, "beta": 121.63}, "sites": [["Sn", "4i", 0.1198, 0, 0.359], ["Sn", "4i", 0.3504, 0, 0.1784], ["O", "4i", 0.1342, 0, 0.6418], ["O", "4i", 0.1802, 0, 0.0165], ["O", "4i", 0.4898, 0, 0.7292]], "relaxed_in": "r²SCAN+rVV10", "starting_structure": "a calculated one from the Alexandria database"}, "ground_state": {"method": "r²SCAN+rVV10", "program": "dft", "energy_above_hull_meV_per_atom": 122, "magnetic_order": "none"}, "notes_on_the_results": {"notes": ["Light that passes straight through the layers has indices of 2.196 and 2.574, which differ by 0.378.", "For a field straight across the layers the static permittivity is 8.53. Of the 5.18 that the ions add to the mean permittivity, 1.22 comes from the vibration at 406 cm⁻¹ (kinetic energy 90% O and 10% Sn), 0.84 from that at 472 cm⁻¹ (84% O and 16% Sn) and 0.65 from that at 240 cm⁻¹ (84% O and 16% Sn). The lowest vibration that adds 0.1 or more is at 167 cm⁻¹ (83% Sn and 17% O), and adds 0.22. The polar vibrations' mean frequency, weighted by what each adds and taken over inverse squares, is 316 cm⁻¹.", "The lowest optical vibration's kinetic energy is 87% Sn and 13% O, and the highest one's 95% O.", "The structure's symmetry forbids piezoelectricity.", "The remaining notes are on the crystal's structure and ground state.", "Another structure of this formula, one from OQMD in space group R-3, lies 37 meV per atom below the crystal."]}, "run_times": {"this_property": ["r²SCAN+rVV10 finite-difference Γ-point phonons with their ground state (10 atoms, 108 k-points): 57 s on 16 vCPUs (AMD EPYC).", "r²SCAN DFPT permittivity and Born charges with their ground state (10 atoms, 108 k-points, further k-points of its own for the field's response): 27 s on 16 vCPUs (AMD EPYC).", "Together these used 22 vCPU-minutes."]}}